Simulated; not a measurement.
{"material": "amorphous Si₅₇Al₂₆Zr₁₁B₆ oxynitride with 45% N", "nominal_atomic_percent": {"Al": 10.39, "B": 2.4, "N": 27.01, "O": 33.02, "Si": 22.78, "Zr": 4.4}, "how_its_cells_were_made": "The learned potential PET-MAD-S 1.6 cooled 6 melts of about 100 atoms (starting temperature 4000 to 4500 K) at 110 to 120 K/ps, with its pressure corrected to DFT's, to 45% of their starting temperature, and then to 300 K in a few ps. VASP, in r²SCAN+rVV10 without spin, then relaxed each glass's atoms and volume at 0 K. Springs kept the hot anions from pairing. So fast a quench leaves more disorder than a real glass has, and the composition may really crystallise or unmix.", "cell": "Number 3 of 6. One cell's values scatter about the glass's.", "atoms_in_the_cell": {"Al": 10, "B": 3, "N": 27, "O": 33, "Si": 23, "Zr": 4}, "structure": {"method": "A learned potential's quench, last relaxed in r²SCAN+rVV10 by our DFT code.", "cubic_cell_side_angstrom": 10.686, "positions_angstrom": {"Al": [[3.12, 8.81, 4.07], [0.39, 3.7, 5.39], [6.81, 1.8, 10.5], [8.22, 5.65, 0.79], [7.6, 8.38, 7.28], [0.06, 3.87, 2.39], [9.2, 1.82, 9.31], [5.05, 6.03, 10.18], [2.45, 5.77, 9.5], [1.02, 9.75, 1.99]], "B": [[6.97, 7.82, 0.99], [10.33, 7.84, 7.06], [5.02, 10.59, 8.95]], "N": [[8.5, 0.45, 10.64], [10.48, 2.89, 10.06], [4.75, 10.62, 7.49], [9.06, 7.49, 6.52], [7.56, 10.11, 6.52], [3.12, 8.38, 7.55], [2.38, 5.88, 1.82], [7.21, 4.77, 2.04], [7.64, 2.69, 9.17], [3.84, 3.12, 7.78], [7.83, 7.29, 2.08], [5.85, 4.74, 9.13], [4.11, 10.42, 10.02], [9.22, 2.88, 2.82], [3.58, 4.51, 10.36], [4.24, 2.04, 4.85], [6.43, 0.2, 9.12], [7.25, 3.11, 4.43], [7.73, 5.9, 4.68], [1.81, 8.65, 0.79], [0.45, 0.77, 1.22], [9.8, 9.4, 2.05], [1.3, 0.38, 6.91], [3.54, 7.13, 10.29], [1.57, 3.24, 1.42], [8.64, 5.18, 9.75], [10.03, 2.18, 5.46]], "O": [[1.73, 1.31, 4.72], [0.79, 5.46, 9.66], [9.9, 7.22, 3.81], [4.25, 9.43, 5.23], [1.84, 9.75, 3.49], [0.75, 7.09, 6.71], [5.44, 6.24, 3.45], [10.08, 10.2, 5.21], [6.83, 2.15, 1.54], [8.1, 0.74, 4.13], [9.99, 5.03, 1.17], [1.64, 3.35, 6.61], [2.73, 5.74, 7.63], [1.16, 3.79, 3.8], [9.66, 0.67, 8.14], [10.14, 5.13, 5.45], [4.97, 2.23, 10.23], [3.27, 4.8, 5.35], [10.57, 8.87, 7.91], [5.84, 8.08, 7.11], [1.08, 10.35, 9.48], [6.42, 6.8, 0.28], [7.98, 8.66, 9.0], [3.59, 1.16, 1.73], [2.73, 7.28, 5.07], [5.65, 4.26, 5.82], [2.41, 1.79, 10.13], [6.39, 1.88, 6.61], [3.83, 3.95, 2.53], [8.0, 8.92, 4.13], [7.86, 4.55, 7.12], [6.9, 9.13, 0.65], [3.65, 7.86, 2.64]], "Si": [[7.5, 4.32, 8.76], [10.21, 4.6, 10.2], [2.83, 4.37, 1.24], [7.54, 9.83, 9.97], [6.5, 0.43, 7.3], [8.81, 2.18, 4.32], [4.53, 8.99, 6.78], [4.58, 3.59, 9.24], [2.35, 7.19, 6.67], [2.83, 7.41, 1.24], [9.62, 0.11, 1.16], [5.72, 2.68, 5.34], [6.99, 6.04, 3.13], [3.74, 1.18, 0.13], [2.98, 4.26, 6.83], [9.3, 6.46, 5.17], [0.28, 10.43, 8.1], [8.97, 8.28, 2.99], [7.23, 4.6, 5.63], [8.43, 10.16, 5.08], [0.36, 0.8, 5.54], [7.55, 3.22, 2.51], [1.02, 2.11, 0.27]], "Zr": [[3.55, 5.82, 3.65], [2.58, 9.07, 9.61], [3.09, 1.4, 6.54], [2.8, 2.24, 3.28]]}}, "density": {"method": "The volume that VASP's r²SCAN+rVV10 gave after the learned potential's quench.", "known_error": "It was 4% from the measured density (root mean square) in 45 oxide glasses and dense films.", "g_per_cm3": 3.02}, "thermal_conductivity": {"method": "Calculated by the harmonic theory of Allen and Feldman, in r²SCAN+rVV10 without spin, by our plane-wave PAW DFT code. That relaxed the cell's atoms again at its volume, to 0.003 eV/Å, and found its force constants by perturbation theory, at 500 eV and Γ. They were interpolated to 4×4×4 wavevectors, with the long-ranged forces of the Born charges. A mode's diffusivity sums its couplings to the others by the heat flux, and we gave that sum's delta function a Gaussian's standard deviation of 1.6 meV, which is four spacings of the lower half of the modes. The modes have Bose–Einstein statistics, and the structure is frozen at every temperature. Anharmonicity, the long free paths of sound waves, any electrons' heat and a film's interfaces are left out.", "known_error": "It usually reads low, and it failed its check on films. For about 55 bulk oxide glasses at room temperature, it gave a median 0.8 of the measured value, and 0.65 to 1.1 for eight in ten. About a quarter of those were measured as diffusivities, which we multiplied by our own heat capacities. For 19 oxide and nitride films the median was 0.8 too, but that range was 0.5 to 1.6, and it predicted the changes between one laboratory's films no better than assuming none. In–Zn and In–Ga–Zn oxides read 0.45 to 0.75, and no oxide of Hf or Zr could be checked. Other temperatures are nearly unchecked, and the cold values can be much lower still, as Si₃N₄'s was at 100 K.", "at_300_k_w_per_m_k": 0.984, "along_x_y_and_z_at_300_k_w_per_m_k": [1.04, 0.922, 0.984], "by_temperature_w_per_m_k": {"100 K": 0.419, "150 K": 0.627, "200 K": 0.782, "250 K": 0.897, "300 K": 0.984, "400 K": 1.1, "500 K": 1.17, "600 K": 1.22}}, "dielectric_response": {"method": "Perturbation theory in r²SCAN+rVV10 by our DFT code, on a shifted 2×2×2 mesh, with the ions' part from the harmonic modes at Γ. One soft mode can dominate that part in a cell.", "known_error": "These weren't themselves checked against measurements. In 356 oxide cells both constants were a median 2% above those of a method in VASP, whose static constant erred by about 25% against measured oxides. That one was 1.6 to 1.8 times too high for five of nine films with much La or Zr, and only 0.4 to 0.6 of the four highest measured constants, those of Nb₂O₅, SrTa₂O₆, LaLuO₃ and a bismuth borate.", "electronic_dielectric_constant": 3.35, "static_dielectric_constant": 7.62, "mean_born_charges_e": {"Al": 2.72, "B": 2.15, "N": -2.3, "O": -1.93, "Si": 3.23, "Zr": 4.44}}, "run_times": ["r²SCAN+rVV10 relaxation, perturbation theory with a field and Allen–Feldman sums in our DFT code (100 atoms): 370 s on 16 vCPUs (AMD EPYC)."]}